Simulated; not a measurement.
{"formula": "YbCmTe3", "space_group": "Cmcm", "property": "plasma frequency and Fermi velocity", "method": {"name": "r²SCAN+rVV10", "program": "The DFT code and BoltzTraP2 26.3.1", "known_error": "In our tests on 28 metals, its plasma frequencies missed the measured ones by 13% in the median and were mostly too high, most of all in the magnets Fe and FeSn, at 1.7 and 2.6 times the measured."}, "notes": ["BoltzTraP2 interpolated the bands from 144 irreducible k-points. The sums over the Fermi surface are at 300 K, without spin–orbit coupling. The plasma frequency is Drude's, unscreened. All electrons are taken to have one mean free path λ, which isn't calculated. Correlations that make electrons heavier are left out.", "In reality an actinide's 5f bands are much changed by spin–orbit coupling and by correlation, which are left out, so these figures are only a rough guide wherever those bands reach the Fermi level.", "These are the figures of the magnetic order that is given, and can change much with that order.", "The remaining notes are on the crystal's structure and ground state.", "Nearly all the compounds of Cm from which the hull is built are copies of like elements' compounds, so a missing competing phase is likelier than usual.", "r²SCAN binds trivalent Yb too weakly, by about 0.6 eV for each Yb atom beyond its usual error, and divalent YbCl₂ by 0.4, in our tests against measurement. It also puts Yb's filled 4f levels too high, which narrows the gap of a compound of divalent Yb or closes it.", "r²SCAN+rVV10 can give a metal moments that are too large, or that the real one lacks, and can choose the wrong order."], "caution": "The crystal's structure or ground state is in some doubt; see the notes after the results.", "values": {"plasma_frequency_eV": 1.5, "rms_fermi_velocity_1e5_m_per_s": 1.62, "resistivity_times_mean_free_path_1e-16_ohm_m2": 54.0, "lowest_plasma_frequency_eV": 1.4, "highest_plasma_frequency_eV": 1.64, "resistivity_times_mean_free_path_along_best_axis_1e-16_ohm_m2": 40.0, "resistivity_times_mean_free_path_along_worst_axis_1e-16_ohm_m2": 69.7, "spin_polarisation_of_current_percent": -26}, "structure": {"cell": {"a": 4.252, "b": 14.122, "c": 10.639}, "sites": [["Yb", "4a", 0, 0, 0], ["Cm", "4c", 0, 0.2485, 0.25], ["Te", "4c", 0, 0.908, 0.25], ["Te", "8f", 0, 0.352, 0.5669]], "relaxed_in": "r²SCAN+rVV10", "starting_structure": "a guess, made by putting other elements into another crystal's structure, with its cell estimated from like compounds, by learned potentials and a fit to DFT's volumes"}, "ground_state": {"method": "r²SCAN+rVV10", "program": "dft", "energy_above_hull_meV_per_atom": 73, "magnetic_order": "ferromagnetic", "kind_of_order_is_decided_in_this_method": false}, "notes_on_the_results": {"notes": ["The plasma frequency is 1.64 eV along a, 1.45 along c and 1.40 along b, with a root mean square of 1.50.", "The resistivity times λ is 40.0 × 10⁻¹⁶ Ω m² along a, 61.7 along c and 69.7 along b, with a harmonic mean of 54.0.", "The mean plasma frequency is 0.91 eV for the majority spin and 1.19 eV for the minority spin, which add in squares. In these sums the two spins have 0.90 and 0.15 states per eV and atom, with root-mean-square velocities of 1.06 and 3.35 × 10⁵ m/s. With one relaxation time, the current's spin polarisation is 26%, in favour of the minority spin.", "The remaining notes are on the crystal's structure and ground state.", "The magnetic order is undecided, since the lowest states are too close to rank with confidence.", "With an open 4f shell on Yb, the crystal may really have a gap: in our tests r²SCAN left none in NaYbS₂, to which HSE06 gave 2.2 eV."]}, "run_times": {"this_property": ["r²SCAN+rVV10 single point with band energies, 3 runs (10 atoms, 288 k-points, spin-polarised): from 2.0 min (bands at 144 k-points) to 5.1 min (bands at 320 k-points) on 16 vCPUs, summing to 10 min.", "BoltzTraP2, band interpolation and Boltzmann transport, 2 runs (10 atoms, 13 bands): 4 s (66 irreducible k-points) and 5 s (144 irreducible k-points) on 4 vCPUs (AMD EPYC).", "Together these used 2.7 vCPU-hours."]}}